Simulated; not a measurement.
{"formula": "Ni5Si", "space_group": "Cmmm", "property": "shifts of the vibrations at Γ with pressure", "method": {"name": "harmonic modes at Γ, from force constants by displacements in r²SCAN, in cells with 2% less and more volume, with the shape and atoms relaxed, in the same magnetic order", "program": "The DFT code, with our own scripts for the modes and their slopes", "known_error": "In our only test on a metal, Sb, the slope was nearly twice the measured one, while in 14 insulators without moments, half of 62 measured slopes, all under 10 cm⁻¹ per GPa, were met within 0.4."}, "notes": ["A Grüneisen parameter is −d ln ν/d ln V, and a slope is that times the frequency over the bulk modulus, both at zero pressure and 0 K.", "In our tests on 20 non-magnetic metals in r²SCAN, 1.5 times the k-points along each axis changed the highest line's Grüneisen parameter by 3% or less in 18, and by 10 and 14% in the other two.", "In our tests, two codes' Grüneisen parameters differed by up to 0.15 for lines above 170 cm⁻¹, and mostly by up to 0.4 for those from 90 to 150, and none under 90 was compared.", "The k-points can move a metal's low modes far: in our tests a denser mesh raised one by half in one metal, and made a large imaginary one real in another."], "caution": "Some of these results are doubtful; see the notes after them.", "values": {"highest_mode_slope_cm-1_per_GPa": 2.9, "highest_mode_gruneisen_parameter": 1.98, "least_gruneisen_parameter_of_modes_from_50_cm-1": 1.81, "modes": [{"frequency_cm-1": 184, "symmetry": "B1g", "allowed_in": "Raman", "gruneisen_parameter": 1.99, "slope_cm-1_per_GPa": 1.6, "kinetic_energy_and_motion": "Ni 100%"}, {"frequency_cm-1": 190, "symmetry": "B3g", "allowed_in": "Raman", "gruneisen_parameter": 2.03, "slope_cm-1_per_GPa": 1.7, "kinetic_energy_and_motion": "Ni 100%"}, {"frequency_cm-1": 192, "symmetry": "B3u", "allowed_in": "infrared", "gruneisen_parameter": 2.1, "slope_cm-1_per_GPa": 1.8, "kinetic_energy_and_motion": "Ni 100%"}, {"frequency_cm-1": 201, "symmetry": "B1u", "allowed_in": "infrared", "gruneisen_parameter": 2.31, "slope_cm-1_per_GPa": 2.0, "kinetic_energy_and_motion": "Ni 99%"}, {"frequency_cm-1": 214, "symmetry": "B2u", "allowed_in": "infrared", "gruneisen_parameter": 2.06, "slope_cm-1_per_GPa": 1.9, "kinetic_energy_and_motion": "Ni 99%"}, {"frequency_cm-1": 216, "symmetry": "Ag", "allowed_in": "Raman", "gruneisen_parameter": 1.99, "slope_cm-1_per_GPa": 1.9, "kinetic_energy_and_motion": "Ni 100%"}, {"frequency_cm-1": 239, "symmetry": "B3u", "allowed_in": "infrared", "gruneisen_parameter": 1.83, "slope_cm-1_per_GPa": 1.9, "kinetic_energy_and_motion": "Ni 55%, Si 45%"}, {"frequency_cm-1": 260, "symmetry": "B1u", "allowed_in": "infrared", "gruneisen_parameter": 2.12, "slope_cm-1_per_GPa": 2.4, "kinetic_energy_and_motion": "Si 61%, Ni 39%; stretches Ni–Si"}, {"frequency_cm-1": 260, "symmetry": "B2u", "allowed_in": "infrared", "gruneisen_parameter": 1.81, "slope_cm-1_per_GPa": 2.1, "kinetic_energy_and_motion": "Ni 61%, Si 39%"}, {"frequency_cm-1": 266, "symmetry": "B3g", "allowed_in": "Raman", "gruneisen_parameter": 1.88, "slope_cm-1_per_GPa": 2.2, "kinetic_energy_and_motion": "Ni 100%"}, {"frequency_cm-1": 268, "symmetry": "Ag", "allowed_in": "Raman", "gruneisen_parameter": 2.29, "slope_cm-1_per_GPa": 2.7, "kinetic_energy_and_motion": "Ni 100%"}, {"frequency_cm-1": 294, "symmetry": "B1g", "allowed_in": "Raman", "gruneisen_parameter": 2.17, "slope_cm-1_per_GPa": 2.8, "kinetic_energy_and_motion": "Ni 100%"}, {"frequency_cm-1": 312, "symmetry": "B3u", "allowed_in": "infrared", "gruneisen_parameter": 2.28, "slope_cm-1_per_GPa": 3.1, "kinetic_energy_and_motion": "Ni 53%, Si 47%; stretches Ni–Si"}, {"frequency_cm-1": 324, "symmetry": "B1u", "allowed_in": "infrared", "gruneisen_parameter": 2.3, "slope_cm-1_per_GPa": 3.3, "kinetic_energy_and_motion": "Ni 71%, Si 29%; stretches Ni–Si"}, {"frequency_cm-1": 333, "symmetry": "B2u", "allowed_in": "infrared", "gruneisen_parameter": 1.98, "slope_cm-1_per_GPa": 2.9, "kinetic_energy_and_motion": "Si 51%, Ni 49%; stretches Ni–Si"}], "bulk_modulus_GPa": 227, "percent_change_of_axes_for_1_percent_of_volume": {"a": 0.34, "b": 0.31, "c": 0.36}}, "structure": {"cell": {"a": 3.51, "b": 10.258, "c": 3.484}, "sites": [["Ni", "2a", 0, 0, 0], ["Ni", "4i", 0, 0.3347, 0], ["Ni", "4j", 0, 0.1631, 0.5], ["Si", "2c", 0.5, 0, 0.5]], "relaxed_in": "r²SCAN", "starting_structure": "a calculated one from the Alexandria database"}, "ground_state": {"method": "r²SCAN", "program": "dft", "energy_above_hull_meV_per_atom": 28, "magnetic_order": "ferromagnetic"}, "notes_on_the_results": {"notes": ["If it's really a metal, free electrons largely hide the infrared lines.", "A separate calculation of its harmonic spectrum, by frozen waves, found no imaginary mode at its own wavevectors.", "The remaining notes are on the crystal's structure and ground state.", "DFT often gives a metal weak moments that the real one lacks, so this one's may not be real."]}, "run_times": {"this_property": ["r²SCAN relaxation in a fixed cell, 6 runs (6 atoms, 1,350 k-points, spin-polarised): from 13 s (1 step) to 49 s (3 steps) on 16 vCPUs (AMD EPYC), summing to 2.6 min.", "r²SCAN finite-difference Γ-point phonons with their ground state, 3 runs (6 atoms, 1,350 k-points, spin-polarised): 5.2 to 11 min each on 16 vCPUs, summing to 21 min.", "Together these used 6.3 vCPU-hours."]}}